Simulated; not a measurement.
{"formula": "TlBi(CO3)2", "space_group": "C2/c", "property": "refractive index and optical absorption", "method": {"name": "r²SCAN with spin–orbit coupling, by independent particles, with the shift that would give HSE06's gap without the coupling, and without excitons, local fields or phonons", "program": "dft", "known_error": "In our tests it missed 15 measured gaps of compounds of Tl, Pb or Bi by 0.4 eV on average, mostly too low, and eight refractive indices were 4% too high."}, "notes": ["Each transition is smeared by 0.1 eV, which limits how well an onset is placed.", "Local fields, which are strong in a molecule or a molecular ion, would lower the index most along its bonds, and can halve the birefringence, though they hardly changed a carbonate's.", "The remaining notes are on the crystal's structure and ground state.", "With spin–orbit coupling a gap in r²SCAN is usually too narrow, so it needn't be nearer the real one than the gap without."], "values": {"refractive_index_at_long_wavelengths": 1.94, "electronic_permittivity": 3.75, "refractive_index_at_589_nm": 1.99, "refractive_index_at_589_nm_by_polarisation": {"at 20° from c": 1.89, "along b": 2.0, "at 44° from a": 2.07}, "birefringence_at_long_wavelengths": 0.161, "birefringence_at_589_nm": 0.179, "abbe_number": 25, "onset_of_direct_absorption_at_1_per_μm_eV": 4.23, "onset_above_band_gap_eV": 0.0, "onset_of_direct_absorption_at_10_per_μm_eV": 4.58, "direct_absorption_at_589_nm_per_μm": 0, "efficiency_of_an_ideal_solar_cell_0.5_μm_thick_by_direct_absorption_percent": 0.0}, "structure": {"cell": {"a": 9.013, "b": 9.709, "c": 7.256, "beta": 113.35}, "sites": [["Tl", "4e", 0, 0.1174, 0.25], ["Bi", "4e", 0, 0.595, 0.25], ["C", "8f", 0.2262, 0.3869, 0.265], ["O", "8f", 0.0807, 0.3927, 0.1191], ["O", "8f", 0.1786, 0.2107, 0.717], ["O", "8f", 0.2402, 0.0116, 0.6091]], "relaxed_in": "r²SCAN", "starting_structure": "a calculated one from the Alexandria database"}, "ground_state": {"method": "r²SCAN", "program": "dft", "energy_above_hull_meV_per_atom": 5, "magnetic_order": "none"}, "notes_on_the_results": {"notes": ["Every transition is moved up by 0.80 eV, which without the coupling would make the least direct gap 5.06 eV, as in HSE06. The coupling narrows r²SCAN's least direct gap by 0.83 eV, to 3.43 eV, which the shift makes 4.23 eV. It narrows r²SCAN's band gap by 0.83 eV, and the same change turns the 5.06 eV in HSE06 into 4.23 eV.", "Some polarisation reaches 1 per μm at 4.23 eV, and at 4.45 eV all of them do, a spread of 0.22 eV. The first polarisation lies perpendicular to the bc plane and the last along b, 90° apart.", "Up to 11 eV, the mean ε₂, smoothed by 0.1 eV, has peaks of 2.1 at 5.1 eV, 4.4 at 6.2 eV and 5.3 at 8.3 eV.", "Without the coupling, by the same functional and shift, absorption would reach 1 per μm at 5.08 eV, which is 0.02 eV above its band gap of 5.06 eV; the spread between polarisations would be 0.30 eV; the index at 589 nm would be 1.94; the Abbe number would be 31.6; a film's efficiency would be 0.0%.", "The remaining notes are on the crystal's structure and ground state.", "Without spin–orbit coupling, a wide gap in r²SCAN of an oxide of Bi is typically within about 10% of the measured edge of absorption."]}, "run_times": {"this_property": ["r²SCAN single point (20 atoms, 36 k-points): 20 s on 4 vCPUs (Intel Xeon).", "r²SCAN single point (20 atoms, 144 k-points): 8 s on 16 vCPUs (Intel Xeon).", "HSE06 single point with band energies (20 atoms, 18 k-points, bands at 7 k-points): 20 s on 16 vCPUs (Intel Xeon).", "r²SCAN+SOC single point with band energies (20 atoms, 36 k-points, with a search for the band edges over many further k-points): 26 s on 16 vCPUs (Intel Xeon).", "r²SCAN+SOC single point with independent-particle optics (20 atoms, 45 k-points, 1,215-point k-mesh for the optics, 268 bands): 22 min on 16 vCPUs (Intel Xeon).", "r²SCAN single point with independent-particle optics (20 atoms, 45 k-points, 1,215-point k-mesh for the optics, 134 bands): 2.8 min on 16 vCPUs (Intel Xeon).", "r²SCAN single point with independent-particle optics (20 atoms, 60 k-points, 134 bands, k·p interpolation between the k-points): 86 s on 4 vCPUs (Intel Xeon).", "Together these used 6.9 vCPU-hours."]}}